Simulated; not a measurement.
{"formula": "K2ReH9", "space_group": "P-62m", "property": "Seebeck coefficient against doping and temperature", "of": {"carriers": "holes"}, "method": {"name": "Boltzmann equation at a constant relaxation time, on HSE06's bands with spin–orbit coupling, as our own script fitted them to its levels and r²SCAN's", "program": "The DFT code and BoltzTraP2 26.3.1", "known_error": "In our only tests with gaps over 1 eV in r²SCAN, on three oxides and TiCoSb, whose gaps reach 2.2 eV, it fell short of all 14 measured coefficients, typically by a third. Our checks add no k-points between the lines that a note describes, so a value can occasionally be off by several times what they show, above all where many bands cross near an edge, as in a supercell."}, "notes": ["Each mass is that of one parabolic band with as many holes and the same conductivity or Seebeck coefficient.", "The values without an axis are for grains of all orientations side by side.", "While one sign of carrier conducts, the coefficient depends on how the relaxation time changes with energy, and not on its length. The second set of values has scattering in proportion to the density of states, which in doped crystals missed measurements by more, nearly always falling short, and sometimes had the wrong sign.", "Doping only moves the Fermi level in the static crystal's bands, which is crude at 10²¹ per cm³. Phonon drag and polarons are left out, and whether the crystal can be so doped or so heated isn't calculated.", "The remaining notes are on the crystal's structure and ground state.", "The gap in r²SCAN is typically 20 to 30% too narrow, by our tests.", "With spin–orbit coupling a gap in r²SCAN is usually too narrow, so it needn't be nearer the real one than the gap without."], "caution": "Some of these results are doubtful; see the notes after them.", "values": {"net_doping_per_cm3": [1e+18, 1e+19, 1e+20, 1e+21], "seebeck_coefficient_microvolt_per_K": {"300 K": [710, 512, 313, 114], "600 K": [762, 564, 365, 167], "900 K": [796, 598, 399, 201]}, "seebeck_coefficient_with_scattering_by_density_of_states_microvolt_per_K": {"300 K": [707, 509, 310, 102], "600 K": [749, 551, 352, 151], "900 K": [785, 587, 388, 190]}, "seebeck_coefficient_by_axis_microvolt_per_K": {"a": {"300 K": [686, 488, 289, 99], "600 K": [755, 556, 358, 165], "900 K": [802, 603, 405, 211]}, "c": {"300 K": [716, 518, 319, 117], "600 K": [764, 566, 367, 167], "900 K": [795, 596, 398, 198]}}, "conductivity_over_relaxation_time_1e18_per_ohm_m_s": {"300 K": [0.0031, 0.031, 0.31, 2.6], "600 K": [0.0021, 0.021, 0.21, 1.8], "900 K": [0.0015, 0.015, 0.15, 1.3]}, "conductivity_over_relaxation_time_by_axis_1e18_per_ohm_m_s": {"a": {"300 K": [0.00095, 0.0095, 0.092, 0.66], "600 K": [0.00057, 0.0056, 0.055, 0.47], "900 K": [0.0004, 0.004, 0.039, 0.35]}, "c": {"300 K": [0.0074, 0.074, 0.74, 6.6], "600 K": [0.0052, 0.052, 0.51, 4.5], "900 K": [0.0037, 0.037, 0.37, 3.3]}}, "fermi_level_below_the_valence_band_top_eV": {"300 K": [-0.17, -0.11, -0.05, 0.03], "600 K": [-0.38, -0.26, -0.14, -0.01], "900 K": [-0.61, -0.43, -0.25, -0.06]}, "conductivity_mass_in_electron_masses": {"300 K": [9.1, 9.1, 9.2, 11], "600 K": [13, 13, 14, 15], "900 K": [19, 19, 19, 21]}, "seebeck_mass_in_electron_masses": {"300 K": [5.4, 5.3, 5.2, 4.2], "600 K": [4.0, 4.0, 4.0, 3.6], "900 K": [3.5, 3.5, 3.4, 3.2]}, "highest_power_factor_over_relaxation_time_1e10_W_per_m_K2_s": {"300 K": 4.3, "600 K": 5.2, "900 K": 5.4}, "doping_at_that_power_factor_per_cm3": {"300 K": 4e+20, "600 K": 7e+20, "900 K": 1e+21}, "seebeck_coefficient_at_that_power_factor_microvolt_per_K": {"300 K": 189, "600 K": 193, "900 K": 201}, "gap_of_these_bands_eV": 6.32}, "structure": {"cell": {"a": 9.508, "c": 5.516}, "sites": [["K", "3f", 0.408, 0, 0], ["K", "3g", 0.7372, 0, 0.5], ["Re", "1a", 0, 0, 0], ["Re", "2d", "1/3", "2/3", 0.5], ["H", "3f", 0.8241, 0, 0], ["H", "6i", 0.1271, 0, 0.2155], ["H", "6k", 0.1435, 0.51, 0.5], ["H", "12l", 0.2228, 0.6909, 0.2786]], "relaxed_in": "r²SCAN", "starting_structure": "a measured one from the Crystallography Open Database"}, "ground_state": {"method": "r²SCAN", "program": "dft", "energy_above_hull_meV_per_atom": 0, "magnetic_order": "none"}, "notes_on_the_results": {"notes": ["The holes are so heavy that they may hop rather than move in bands, which the calculation assumes.", "The bands are r²SCAN's, corrected by a fit to HSE06's own levels at 34 k-points. Near the edges the fit misses a point that is left out of it by about 4 meV, on average.", "The bands have a gap of 6.32 eV, against a gap of 5.56 eV in r²SCAN with spin–orbit coupling.", "Within 0.3 eV of their top, the valence bands have maxima at A (one valley), at H (2 valleys, 0.08 eV lower), at L (one valley, 0.20 eV lower) and at Γ (one valley, 0.20 eV lower). Valleys with a barrier of under 15 meV between them count as one. Where two bands cross, the interpolation can make the crossing look like a valley.", "The sums count the calculated bands' states within 1.2 eV of the band edges, with BoltzTraP2's limit on the Fermi function's argument (fd._FD_XMAX) set to 60. For the second set, our script finds the mean squared velocity at each energy in bins of 0.005 meV, on up to eight randomly shifted k-meshes.", "BoltzTraP2 interpolated the bands from 143 k-points that symmetry leaves distinct, and misses further points near the edges by about 1 meV. The crystal's lattice planes lie up to 8.2 Å apart, so each k-point near a band edge was put on a line of 16 across the zone, at right angles to those planes. As a check, the sums were repeated with lines of half as many, with other random shifts. That changes the given tables of Seebeck coefficients and conductivities by 1% or less, with a coefficient's size taken as at least 86 μV/K and at most 500.", "The highest power factor is sought among the dopings of 10¹⁷ to 10²¹ per cm³ that give the coefficient the carriers' own sign, and leave the Fermi level within 0.5 eV of the gap. At 900 K it is still rising at one of those limits."]}, "run_times": {"this_property": ["r²SCAN+SOC single point with band energies, 4 runs (36 atoms, 36 k-points): from 15 s (bands at 4 k-points) to 62 s (bands at 66 k-points) on 16 vCPUs (AMD EPYC), summing to 2.1 min.", "Gaussian-process model of a hybrid's correction to the bands, 3 runs: 1 to 2 s each on 4 vCPUs (Intel Xeon), summing to 4 s.", "HSE06+SOC single point with band energies, 2 runs (36 atoms, 12 k-points, light settings): 3.7 min (bands at 12 k-points) and 4.5 min (bands at 18 k-points) on 32 vCPUs (AMD EPYC).", "r²SCAN+SOC single point with band energies (36 atoms, 36 k-points, bands at 107 k-points): 8.1 min on 16 vCPUs (Intel Xeon).", "BoltzTraP2, band interpolation and Boltzmann transport, 2 runs (36 atoms, 42 bands): 58 s (65 irreducible k-points) and 72 s (143 irreducible k-points) on 4 vCPUs (AMD EPYC).", "BoltzTraP2, band interpolation and search for valleys (36 atoms, 42 bands, 42 irreducible k-points): 4 s on 4 vCPUs (AMD EPYC).", "Together these used 7.2 vCPU-hours."]}}